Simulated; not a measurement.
{"formula": "SrBi2Ta2O9", "space_group": "Cmc2_1", "property": "spin–orbit splittings at the band edges", "method": {"name": "r²SCAN with spin–orbit coupling", "program": "dft", "known_error": "In our tests on 11 semiconductors with no atom heavier than tellurium, r²SCAN's split-off energies were typically 5% under the measured ones (in Carrier and Wei, arXiv:cond-mat/0403409), while its gaps are usually too narrow, and its spin splittings have had only one test against measurement (Sakano et al., arXiv:1205.3005)."}, "notes": ["The bands, and so the gap, were made self-consistent with spin–orbit coupling, with no atom moved.", "Coordinates of k are in the reciprocal axes of the conventional cell."], "structure": {"cell": {"a": 25.135, "b": 5.552, "c": 5.558}, "sites": [["Sr", "4a", 0, 0.2479, 0], ["Bi", "8b", 0.1999, 0.2819, 0.0868], ["Ta", "8b", 0.0833, 0.2521, 0.497], ["O", "4a", 0, 0.2068, 0.4828], ["O", "8b", 0.0675, 0.491, 0.7453], ["O", "8b", 0.0836, 0.0133, 0.2252], ["O", "8b", 0.1567, 0.3169, 0.4772], ["O", "8b", 0.2502, 0.0203, 0.2955]], "relaxed_in": "r²SCAN", "starting_structure": "a measured one from the Crystallography Open Database"}, "values": {"r²SCAN_gap_without_the_coupling_eV": 2.95, "r²SCAN_gap_with_the_coupling_eV": 2.93, "valence_top_at": "near k = (0.5, 0.5, 0.49)", "conduction_bottom_at": "near k = (0, 0.01, 0)", "valence_spin_splitting_meV": 1, "valence_spin_splitting_coefficient_α_eV_Å": "under 0.05", "conduction_spin_splitting_meV": 6, "conduction_spin_splitting_coefficient_α_eV_Å": 0.27}, "measured": ["The measured band gap is 4.1 eV, at room temperature, by spectroscopic ellipsometry, on a film, taken here to be of the form with space group Cmc2_1 (Bahng et al., Applied Physics Letters, 2001).", "A measured gap includes the effects of vibrations and of spin–orbit coupling, which usually narrow it, and an optical one is lower again by the exciton's binding. Where the gap is indirect, a value that isn't said to be direct or indirect may be the lowest direct gap.", "Measured: band gap 3.94 eV (photoconductivity)."], "ground_state": {"method": "r²SCAN", "program": "dft", "energy_above_hull_meV_per_atom": 0, "magnetic_order": "none"}, "notes_on_the_results": {"notes": ["Without the coupling, neither edge is a threefold level that lies clear of the other bands, so no split-off energy is given.", "Spins at the valence edge: the band's two branches lie 1.1 meV apart. The edge lies 0.012 Å⁻¹ from the zone-boundary point k = (0.5, 0.5, 0.5), where time reversal makes them meet, and under 1 meV higher than the band there. Near that point they have no splitting that is linear in k, or one with a coefficient under 0.05 eV Å.", "Spins at the conduction edge: the band's two branches lie 6.4 meV apart. The edge lies 0.012 Å⁻¹ from Γ, where time reversal makes them meet, and 1.8 meV lower than the band there. Near Γ they part by 2αk, with a linear coefficient α of 0.27 eV Å along [0 1 0] and next to nothing across it. The spins keep mostly to one axis, along [1 0 0]. Their component along it makes up 100% of their squared length, with each direction of k weighted by its splitting squared.", "The remaining notes are on the crystal's structure and ground state.", "Without spin–orbit coupling, a wide gap in r²SCAN of an oxide of Bi is typically within about 10% of the measured edge of absorption."]}, "run_times": {"this_property": ["r²SCAN+SOC single point with band energies (28 atoms, 36 k-points, with a search for the band edges): 23 min on 16 vCPUs (Intel Xeon)."]}}